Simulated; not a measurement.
{"formula": "BaInBi3", "space_group": "Pmn2_1", "property": "relaxed structure and formation energy", "method": {"name": "r²SCAN+rVV10", "program": "dft"}, "notes": ["The values with spin–orbit coupling rest on a further run, with no atom moved. All the others leave it out.", "The hull is built from a list of measured and predicted phases of these elements, in the same method. Most of those were relaxed by a learned potential and then loosely by DFT, which in a few left the potential's cell as it was.", "Without spin–orbit coupling, which lowers free atoms of Tl, Pb, Bi and Po, the cohesive energy is too high.", "The states at the Fermi level are averaged over about 0.1 eV.", "A label such as Bi1 counts that element's sites, in the structure's order.", "The formation energy is relative to bcc Ba, fcc In and rhombohedral Bi.", "Our list of phases has no other structure of this formula, so none was compared."], "caution": "Some of these results are doubtful; see the notes after them.", "values": {"formation_energy_eV_per_atom": -0.396, "energy_above_hull_meV_per_atom": 118, "cohesive_energy_eV_per_atom": 2.9, "band_gap_eV": 0.0, "states_at_fermi_level_per_eV_per_atom": 0.47, "unenhanced_sommerfeld_coefficient_mJ_per_K2_per_mol_of_atoms": 1.11, "density_g_per_cm3": 8.21, "volume_Å3_per_atom": 35.58, "magnetic_order": "none", "formation_energy_with_spin_orbit_eV_per_atom": -0.405, "band_gap_with_spin_orbit_eV": 0.0, "states_at_fermi_level_with_spin_orbit_per_eV_per_atom": 0.52, "dimensions_of_bonding": 3, "is_polar": true, "nearest_neighbours_Å": {"In–Bi": 2.95, "Ba–Bi": 3.52}, "neighbours": {"Ba": "9 Bi at 3.52 to 3.84 Å and 4 In (1 at 3.70, 2 at 4.10 and 1 at 4.26 Å) [1 more Bi at 4.51 Å]", "In": "5 Bi (1 at 2.95 and 4 at 3.12 Å) and 4 Ba (1 at 3.70, 2 at 4.10 and 1 at 4.26 Å)", "Bi1": "1 In at 2.95 Å, 4 Bi (2 at 3.40 and 2 at 3.45 Å) and 3 Ba (1 at 3.52 and 2 at 3.74 Å)", "Bi2": "2 In at 3.12 Å, 3 Bi (1 at 3.30, 1 at 3.40 and 1 at 3.45 Å) and 3 Ba (1 at 3.71, 1 at 3.82 and 1 at 3.84 Å)"}, "lowest_mixture_of_other_formulas": [{"formula": "BaIn2Bi2", "space_group": "P2_1/m", "share_of_atoms": 0.5, "formation_energy_eV_per_atom": -0.538, "structure_is_by_analogy": true}, {"formula": "BaBi2", "space_group": "P2_1/m", "share_of_atoms": 0.3, "formation_energy_eV_per_atom": -0.817, "structure_is_by_analogy": true}, {"formula": "Bi", "share_of_atoms": 0.2}], "energy_above_that_mixture_meV_per_atom": 118}, "structure": {"cell": {"a": 7.193, "b": 6.814, "c": 7.259}, "sites": [["Ba", "2a", 0, 0.188, 0], ["In", "2a", 0, 0.6399, 0.2816], ["Bi", "2a", 0, 0.9392, 0.5757], ["Bi", "4b", 0.2293, 0.6868, 0.919]], "relaxed_in": "r²SCAN+rVV10", "before_relaxation": {"source": "a calculated one from the Alexandria database", "space_group": "Pmn2_1", "cell": {"a": 7.025, "b": 7.101, "c": 7.479}, "sites": [["Ba", "2a", 0, 0.2201, 0], ["In", "2a", 0, 0.6345, 0.311], ["Bi", "2a", 0, 0.9088, 0.6273], ["Bi", "4b", 0.2488, 0.7055, 0.9553]]}}, "notes_on_the_results": {"notes": ["DFT reaches this structure both by itself and after a learned potential has taken the relaxation's first steps. No distortion of lower symmetry was looked for, except any that an order of spins or orbitals brings, so the crystal may be unstable against one.", "The crystal's relaxation moved far from the starting structure.", "No moments survive from a start with parallel spins."], "on_the_method": {"known_error": "On compounds with a large volume per atom in our tests, it missed measured formation enthalpies by 0.06 eV per atom and volumes by 1.7% on average. Its competing phases and elements may have used any of our builds. Put on one zero, their energies agreed within 0.13 meV per atom in nine of ten, but about one magnetic run in fifty ended in another state."}}, "run_times": {"relaxation_and_ground_state": ["The learned potential PET-MAD, first guess at the structure, which DFT may not use (10 atoms): 12 s on 4 vCPUs (Intel Xeon).", "r²SCAN+rVV10 single point, 3 runs (10 atoms): from 26 s (96 k-points, light settings) to 43 s (36 k-points, spin-polarised) on 4 vCPUs (Intel Xeon), summing to 1.8 min.", "r²SCAN+rVV10 single point (10 atoms, 96 k-points, spin-polarised, light settings): 14 s on 16 vCPUs (Intel Xeon).", "r²SCAN+rVV10 relaxation, 6 runs (10 atoms): from 14 s (48 k-points, 6 steps) to 87 s (120 k-points, 17 steps) on 16 vCPUs (Intel Xeon), summing to 5.1 min.", "r²SCAN+rVV10 single point with band energies (10 atoms, 128 k-points, bands at 142 k-points): 28 s on 16 vCPUs (Intel Xeon).", "r²SCAN+rVV10 single point with density of states (10 atoms, 54 k-points, 432-point k-mesh for the density of states): 27 s on 16 vCPUs (Intel Xeon).", "r²SCAN+rVV10+SOC single point with density of states (10 atoms, 54 k-points, 432-point k-mesh for the density of states): 1.9 min on 16 vCPUs (Intel Xeon).", "Together these used 2.3 vCPU-hours."]}}